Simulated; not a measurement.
{"about": "The threshold displacement energy is the least kinetic energy that one atom of a crystal has to be given for a defect to be left behind. It decides which ions and electrons damage the crystal in plasma etching, ion implantation and electron microscopy, and it depends strongly on the direction of the kick.", "case": "Al, bonded to 6 F, in AlF3 (α-AlF₃ structure), kicked in one direction (about 3° off [1 1 −2 0], 38° from pointing at a bonded neighbour)", "series": ["Displacing Al, bonded to 6 F, in AlF3 (α-AlF₃ structure), as the kick's direction (indexed in hexagonal axes) changes", "Displacing an atom A, bonded to 6 X, in crystals AX3 of the α-AlF₃ structure, with the kick's direction fixed (about 3° off [1 1 −2 0], 38° from pointing at a bonded neighbour), as the crystal changes"], "method": "Born–Oppenheimer molecular dynamics in r²SCAN, in VASP (plane waves to 450 eV, the PAW files Al_GW, F_GW_new, the Γ point alone, no spin, and Gaussian smearing of 0.1 eV), in a cell of 176 atoms at the lattice constants of r²SCAN. One atom of the relaxed crystal is given the kick, and our own velocity Verlet integrator moves the atoms on VASP's forces. Friction on the half of the atoms that lie farthest from the kick stands in for the rest of the crystal. A trajectory ends once every atom is back on a site of its own element, though not necessarily its first one, or once the damage has stopped changing. What is left is then relaxed, and counts as damage if an atom is still out of place and the cell lies over 0.5 eV above the perfect one. The kick is raised in strides of 20%, or more while no atom gets far, and the first stride that leaves damage is halved. Where an atom first went over 1.8 bonds and came back, at under two thirds of the threshold, the kicks 9.5% on either side are tried too. In this direction the damage was watched three times as long as in others, since that of one kick had healed, or seemed to change, after the usual time.", "limits": "The nuclei are classical and start at rest, with no thermal or zero-point motion, which would blur the threshold. The electrons stay in their lowest state without spin, so excited states and doping play no part. The cell as a whole is neutral, though a vacancy and an interstitial in it can take opposite charges. Damage counts as lasting if it's still there at the end, however small the barrier to its healing, so much of it may not survive at room temperature. A stronger kick doesn't always leave more damage, and a narrow window of damage can be missed between the kicks that were tried, or below them.", "tests_of_the_method": "The cell's size, the friction and the rules for ending a trajectory were tested without DFT, on 180 thresholds in eight classical models of Si, diamond, SiC, GaN, CdTe, quartz and MgO, against longer runs in cells of about 4,000 atoms with no friction, and with the damage relaxed in both. Of the thresholds for any damage, 60% were the same and 86% within 20%, but 8% differed by over a factor of 1.5, and those for a vacancy and an interstitial did about as well. In the same models a search in steps of 9.5% found a lower window of damage in a tenth of the cases, a median 30% lower. The PAW files' errors at short range are from two free atoms' energy in r²SCAN, in VASP at 400 eV, less that with all electrons, in PySCF. Of 24 relaxed vacancy–interstitial pairs that were drawn at random (in Al2O3, AlN, GaAs, Ge, MgO, Si3N4, SiC, SiGe, SiO2), and run for 0.5 ps at about 250 K, 24 lasted. ", "lab_check": "In crystals of this sort these thresholds haven't been checked against measurements. In oxides, the same method's least thresholds for O came out 60% and 72% under two measured ones.", "crystal_in_r²SCAN": {"name": "AlF3 (α-AlF₃ structure)", "axes_in_which_directions_are_indexed_Å": {"a": [4.844, 0.0, 0.0], "b": [-2.422, 4.195, 0.0], "c": [0.0, 0.0, 12.475]}, "volume_per_atom_Å³": 10.56, "masses_Da": {"Al": 26.98, "F": 19.0}, "shortest_distance_between_the_supercell's_images_Å": 12.9, "the_struck_atom's_bonds_Å": {"F": [1.8, 1.8, 1.8, 1.8, 1.8, 1.8]}, "the_struck_atom's_Bader_charge": 2.58, "mean_Bader_charges": {"Al": 2.58, "F": -0.86}}, "direction": {"name": "about 3° off [1 1 −2 0], 38° from pointing at a bonded neighbour", "unit_vector": [0.544, 0.839, -0.006], "atoms_near_its_line": [{"element": "F", "ahead_Å": 0.38, "aside_Å": 1.76}, {"element": "F", "ahead_Å": 1.05, "aside_Å": 1.46}, {"element": "F", "ahead_Å": 1.41, "aside_Å": 1.12}, {"element": "F", "ahead_Å": 3.43, "aside_Å": 1.03}, {"element": "F", "ahead_Å": 3.79, "aside_Å": 1.67}, {"element": "F", "ahead_Å": 4.46, "aside_Å": 1.58}, {"element": "Al", "ahead_Å": 4.84, "aside_Å": 0.25}]}, "threshold_displacement_energy_in_r²SCAN": {"for_any_lasting_damage": {"eV": 59.0, "between_eV": [56.3, 61.6]}, "for_a_vacancy_and_an_interstitial": {"eV": 59.0, "between_eV": [56.3, 61.6]}, "about": "Each is the middle of the two kicks that it lies between. The second needs an empty site: one that is left over when as many sites as possible are each given an atom of their own, within 0.8 of their shortest bond, or 0.65 for an atom of another element that has a nearer site. In this open network, an atom with up to four neighbours also fills its first site while it keeps half of them, and has no bond to its own element. And a left-over site with up to four neighbours counts as empty only if the changes in all the atoms' coordination numbers, taken without sign and with 2 more for each bond between anions, add up to more than its own number of neighbours. Otherwise the network is taken to have only switched bonds. The second is usually sought up to three times the first, or 153 eV. The first also counts switched bonds and swapped atoms, if they cost over 0.5 eV. Either counts damage among any of the crystal's elements, and not only the struck one."}, "kicks_tried_in_r²SCAN": [{"kick_eV": 11.9, "outcome": "no damage: the crystal healed", "farthest_move_of_the_struck_atom_Å": 1.58, "most_kinetic_energy_of_another_atom_eV": 2.3, "fs": 110, "steps": 38, "drift_in_energy_as_percent_of_the_kick": 0.5}, {"kick_eV": 14.3, "outcome": "no damage: the crystal healed", "farthest_move_of_the_struck_atom_Å": 1.81, "most_kinetic_energy_of_another_atom_eV": 2.7, "fs": 115, "steps": 43, "drift_in_energy_as_percent_of_the_kick": 0.2}, {"kick_eV": 17.2, "outcome": "no damage: the crystal healed", "farthest_move_of_the_struck_atom_Å": 1.97, "most_kinetic_energy_of_another_atom_eV": 3.1, "fs": 163, "steps": 64, "drift_in_energy_as_percent_of_the_kick": 0.3}, {"kick_eV": 20.6, "outcome": "no damage: the crystal healed", "farthest_move_of_the_struck_atom_Å": 2.31, "most_kinetic_energy_of_another_atom_eV": 3.6, "fs": 239, "steps": 85, "drift_in_energy_as_percent_of_the_kick": 0.2}, {"kick_eV": 24.8, "outcome": "no damage: the crystal healed", "farthest_move_of_the_struck_atom_Å": 2.46, "most_kinetic_energy_of_another_atom_eV": 4.0, "fs": 241, "steps": 92, "drift_in_energy_as_percent_of_the_kick": 0.2}, {"kick_eV": 29.7, "outcome": "no damage: the crystal healed", "farthest_move_of_the_struck_atom_Å": 2.45, "most_kinetic_energy_of_another_atom_eV": 5.5, "fs": 213, "steps": 88, "drift_in_energy_as_percent_of_the_kick": 0.1}, {"kick_eV": 35.7, "outcome": "no damage: the crystal healed", "farthest_move_of_the_struck_atom_Å": 2.56, "most_kinetic_energy_of_another_atom_eV": 8.9, "fs": 269, "steps": 112, "drift_in_energy_as_percent_of_the_kick": -0.2}, {"kick_eV": 42.8, "outcome": "no damage: the crystal healed", "farthest_move_of_the_struck_atom_Å": 2.76, "most_kinetic_energy_of_another_atom_eV": 13.1, "fs": 665, "steps": 227, "drift_in_energy_as_percent_of_the_kick": -0.7}, {"kick_eV": 51.4, "outcome": "no damage: the crystal healed, after 5 F atoms had changed places", "farthest_move_of_the_struck_atom_Å": 2.99, "most_kinetic_energy_of_another_atom_eV": 18.0, "fs": 454, "steps": 177, "drift_in_energy_as_percent_of_the_kick": -0.4}, {"kick_eV": 56.3, "outcome": "no damage: the crystal healed as it was relaxed, after 5 F atoms had changed places", "farthest_move_of_the_struck_atom_Å": 3.11, "most_kinetic_energy_of_another_atom_eV": 20.6, "fs": 833, "steps": 273, "drift_in_energy_as_percent_of_the_kick": -1.0}, {"kick_eV": 61.6, "outcome": "damage (empty sites: 1 Al and 1 F; atoms between sites or sharing one: 1 Al and 1 F; atoms that are shifted, but keep their neighbours: 2 F)", "farthest_move_of_the_struck_atom_Å": 3.23, "most_kinetic_energy_of_another_atom_eV": 23.1, "stored_energy_eV": 11.05, "fs": 1020, "steps": 322, "drift_in_energy_as_percent_of_the_kick": -1.0}], "course_of_the_weakest_damaging_kick_in_r²SCAN": {"kick_eV": 61.6, "columns": ["fs", "the struck atom's distance from its site, Å", "its kinetic energy, eV", "the cell's potential energy, eV"], "rows": [[3.22, 0.66, 55.37, 6.06], [4.87, 0.98, 48.79, 11.38], [7.2, 1.4, 44.41, 11.4], [10.96, 2.06, 41.0, 13.57], [16.43, 2.79, 10.15, 28.96], [24.02, 3.14, 5.0, 28.35], [36.44, 3.13, 3.47, 30.68], [53.77, 3.02, 0.35, 37.27], [81.64, 2.81, 1.06, 39.45], [121.73, 2.76, 0.12, 35.95], [180.29, 2.58, 0.04, 31.24], [272.61, 2.85, 0.33, 26.62], [406.91, 2.67, 0.14, 20.0], [607.14, 2.78, 0.04, 15.94], [913.61, 2.69, 0.01, 12.57]], "highest_potential_energy": {"eV": 41.34, "as_percent_of_the_kick": 67, "fs": 76.3, "the_struck_atom's_distance_from_its_site_Å": 2.84}, "most_kinetic_energy_of_another_atom": {"element": "F", "eV": 23.13, "fs": 19.6}, "closest_approaches_Å": {"Al–Al": 2.04, "Al–F": 1.11, "F–F": 1.45}, "error_of_the_PAW_files_for_two_free_atoms_that_close_as_percent_of_the_kick": {"Al–F": -1.0, "F–F": 0.2}}, "what_it_leaves_in_r²SCAN": {"kick_eV": 61.6, "the_struck_atom_ends": "between sites, 2.7 Å from its start", "empty_sites": [{"element": "Al", "from_the_struck_atom's_site_Å": 0.0}, {"element": "F", "from_the_struck_atom's_site_Å": 1.8}], "atoms_out_of_place": 4, "those_atoms": [{"atom": "the struck Al (number 0)", "moved_Å": 2.69, "nearest_site": "F", "from_that_site_Å": 1.54, "from_the_nearest_empty_site_or_its_periodic_image_Å": 2.34, "neighbours_Å": [["F", 1.7], ["F", 1.73], ["F", 1.79], ["F", 1.85], ["F", 1.88], ["Al", 2.69]]}, {"atom": "another F (number 10)", "moved_Å": 2.39, "nearest_site": "F", "from_that_site_Å": 1.42, "from_the_nearest_empty_site_or_its_periodic_image_Å": 6.15, "neighbours_Å": [["Al", 1.66]]}, {"atom": "another F (number 3)", "moved_Å": 1.53, "nearest_site": "F", "from_that_site_Å": 1.02, "from_the_nearest_empty_site_or_its_periodic_image_Å": 1.53, "neighbours_Å": [["Al", 1.73], ["Al", 1.74]], "note": "It keeps the neighbours that it started with."}, {"atom": "another F (number 53)", "moved_Å": 0.94, "nearest_site": "F", "from_that_site_Å": 0.94, "from_the_nearest_empty_site_or_its_periodic_image_Å": 5.69, "neighbours_Å": [["Al", 1.72], ["Al", 1.82]], "note": "It keeps the neighbours that it started with."}], "atoms_that_took_a_like_atom's_site": 2, "stored_energy_eV": 11.05, "stored_as_percent_of_the_kick": 18}, "energies_by_method": {"about": "Single points in VASP, without spin, on the r²SCAN structures from the kick of 61.6 eV, each less the perfect cell's energy in the same method. They show how far the methods agree on the energies behind the threshold, and aren't thresholds themselves.", "potential_energy_of_its_highest_frame": {"r²SCAN": {"eV": 41.34}, "PBEsol": {"eV": 39.05, "percent_over_r²SCAN": -5.5}, "RPBE": {"eV": 39.49, "percent_over_r²SCAN": -4.5}, "HSE06": {"eV": 41.72, "percent_over_r²SCAN": 0.9}, "with_other_settings": {"r²SCAN on four k-points": {"eV": 41.34, "percent_over_r²SCAN": 0.0}}, "the_methods_agree_on_its_sign": true}, "energy_stored_in_the_relaxed_damage": {"r²SCAN": {"eV": 11.05}, "PBEsol": {"eV": 10.6, "percent_over_r²SCAN": -4.1}, "RPBE": {"eV": 10.82, "percent_over_r²SCAN": -2.1}, "HSE06": {"eV": 11.06, "percent_over_r²SCAN": 0.0}, "with_other_settings": {"r²SCAN on four k-points": {"eV": 11.06, "percent_over_r²SCAN": 0.0}}, "the_methods_agree_on_its_sign": true}, "spin": "In r²SCAN, a start from parallel moments on the atoms around the damage finds no lower state with spin."}, "projectiles_from_r²SCAN's_threshold_for_any_damage": {"about": "The least energy with which each could hand a free atom of this element 59.0 eV, in one head-on collision. These aren't a real ion's thresholds: it loses energy on its way in and pushes on several atoms at once, but in a compound can hand on more by way of another element's atom.", "ions_eV": {"H": 425.0, "He": 131.0, "B": 72.2, "F": 60.8, "Ar": 61.3, "As": 75.8, "Xe": 104.0}, "electron_keV": 490.0}, "doubts": ["Some of these results are doubtful; see the notes after them."], "structures": {"about": "Lengths are in Å, positions are Cartesian, and atoms are counted from 0.", "primitive_cell": {"symbols": ["Al", "Al", "F", "F", "F", "F", "F", "F"], "cell": [[2.422, 1.3984, 4.1584], [-2.422, 1.3984, 4.1584], [0.0, -2.7967, 4.1584]], "positions": [[0.0, 0.0, 6.2376], [0.0, 0.0, 0.0], [-0.4481, -1.3984, 5.198], [1.435, 0.3111, 5.198], [-0.987, 1.0872, 5.198], [0.4481, 1.3984, 7.2772], [-1.435, -0.3111, 7.2772], [0.987, -1.0872, 7.2772]]}, "struck_atom_of_the_primitive_cell": 0, "supercell_in_primitive_vectors": [[0, 3, -2], [-2, 0, 3], [2, 1, 0]], "struck_atom_of_the_supercell": {"number": 0, "starts_at": [-4.844, -2.797, 10.396]}, "supercell_after_the_kick_of_61.6_eV": {"symbols": ["Al", "Al", "F", "F", "F", "F", "F", "F", "Al", "Al", "F", "F", "F", "F", "F", "F", "Al", "Al", "F", "F", "F", "F", "F", "F", "Al", "Al", "F", "F", "F", "F", "F", "F", "Al", "Al", "F", "F", "F", "F", "F", "F", "Al", "Al", "F", "F", "F", "F", "F", "F", "Al", "Al", "F", "F", "F", "F", "F", "F", "Al", "Al", "F", "F", "F", "F", "F", "F", "Al", "Al", "F", "F", "F", "F", "F", "F", "Al", "Al", "F", "F", "F", "F", "F", "F", "Al", "Al", "F", "F", "F", "F", "F", "F", "Al", "Al", "F", "F", "F", "F", "F", "F", "Al", "Al", "F", "F", "F", "F", "F", "F", "Al", "Al", "F", "F", "F", "F", "F", "F", "Al", "Al", "F", "F", "F", "F", "F", "F", "Al", "Al", "F", "F", "F", "F", "F", "F", "Al", "Al", "F", "F", "F", "F", "F", "F", "Al", "Al", "F", "F", "F", "F", "F", "F", "Al", "Al", "F", "F", "F", "F", "F", "F", "Al", "Al", "F", "F", "F", "F", "F", "F", "Al", "Al", "F", "F", "F", "F", "F", "F", "Al", "Al", "F", "F", "F", "F", "F", "F"], "cell": [[-7.2661, 9.7886, 4.1584], [-4.8441, -11.1869, 4.1584], [2.422, 4.1951, 12.4751]], "positions": [[-2.91, -1.09, 11.16], [-4.87, -2.81, 4.14], [-5.31, -4.21, 9.26], [-3.08, -1.0, 9.44], [-5.72, -1.42, 9.26], [-4.4, -1.65, 11.74], [-6.49, -2.96, 11.59], [-3.57, -3.96, 11.39], [-4.94, -5.67, 14.59], [-4.86, -5.53, 8.36], [-5.43, -8.52, 15.34], [-3.44, -5.43, 13.62], [-5.87, -4.56, 13.56], [-4.52, -4.24, 15.62], [-6.39, -6.1, 15.55], [-3.87, -6.63, 15.66], [-7.33, -1.43, 14.6], [-7.15, -1.41, 8.38], [-7.84, -2.84, 13.67], [-5.84, -1.09, 13.67], [-8.23, -0.31, 13.5], [-6.85, -0.02, 15.62], [-8.77, -1.6, 15.64], [-6.35, -2.5, 15.66], [-9.66, 2.8, 14.53], [-9.65, 2.75, 8.32], [-10.11, 1.38, 13.52], [-8.22, 3.1, 13.51], [-10.61, 3.86, 13.48], [-9.08, 4.13, 15.64], [-11.08, 2.54, 15.59], [-8.72, 1.67, 15.61], [-9.67, 0.0, 18.73], [-9.65, 0.02, 12.43], [-10.18, -1.41, 17.71], [-8.25, 0.29, 17.7], [-10.69, 1.05, 17.66], [-9.27, 1.41, 19.75], [-11.04, -0.39, 19.82], [-8.69, -1.09, 19.78], [0.08, 0.06, 6.12], [0.0, 0.01, 0.02], [-0.47, -1.39, 5.2], [1.5, 0.26, 5.12], [-0.94, 1.11, 5.09], [0.56, 1.45, 7.14], [-1.43, -0.14, 7.15], [0.96, -1.03, 7.26], [-1.92, 1.94, 10.5], [-2.44, 1.44, 4.13], [-1.39, 3.07, 7.22], [-0.97, 1.51, 9.09], [-3.25, 2.38, 9.41], [-2.8, 2.6, 11.82], [-3.86, 0.5, 11.22], [-1.55, 0.21, 11.25], [-2.4, -1.46, 14.58], [-2.26, -1.39, 7.96], [-2.77, -2.86, 13.51], [-0.94, -1.1, 13.46], [-3.29, -0.4, 13.38], [-2.01, -0.03, 15.55], [-3.87, -1.76, 15.52], [-1.39, -2.51, 15.57], [-2.41, -4.16, 18.72], [-2.52, -4.42, 12.58], [-2.85, -5.59, 17.7], [-0.96, -3.9, 17.67], [-3.39, -3.11, 17.61], [-1.98, -2.77, 19.74], [-3.89, -4.48, 19.71], [-1.43, -5.25, 19.76], [-4.85, 5.64, 10.4], [-4.82, 5.62, 4.19], [-5.2, 4.15, 9.42], [-3.42, 5.9, 9.38], [-5.86, 6.69, 9.37], [-4.42, 7.07, 11.42], [-6.34, 5.33, 11.43], [-3.97, 4.63, 11.58], [-4.91, 2.81, 14.62], [-4.76, 2.75, 8.37], [-5.13, 1.42, 13.43], [-3.44, 3.35, 13.86], [-5.86, 3.9, 13.52], [-4.61, 4.23, 15.68], [-6.35, 2.43, 15.54], [-3.92, 1.69, 15.62], [-4.82, 0.0, 18.74], [-5.01, -0.1, 12.52], [-5.28, -1.37, 17.63], [-3.4, 0.31, 17.66], [-5.83, 1.09, 17.67], [-4.37, 1.4, 19.73], [-6.28, -0.31, 19.75], [-3.87, -1.15, 19.68], [-4.8, -2.77, 22.87], [-4.87, -2.8, 16.64], [-5.29, -4.18, 21.83], [-3.39, -2.54, 21.82], [-5.82, -1.7, 21.85], [-4.42, -1.41, 23.94], [-6.22, -3.18, 23.95], [-2.91, -2.84, 25.9], [-7.25, 7.09, 14.45], [-7.26, 7.01, 8.3], [-7.78, 5.64, 13.56], [-5.79, 7.28, 13.49], [-8.1, 8.14, 13.22], [-6.78, 8.47, 15.53], [-8.94, 7.41, 15.36], [-6.45, 6.04, 15.66], [-7.24, 4.15, 18.76], [-7.28, 4.2, 12.46], [-7.71, 2.78, 17.69], [-5.86, 4.57, 17.71], [-8.27, 5.26, 17.66], [-6.8, 5.58, 19.75], [-8.7, 3.89, 19.76], [-6.25, 3.09, 19.78], [-7.22, 1.4, 22.87], [-7.29, 1.37, 16.65], [-7.73, 0.01, 21.83], [-5.81, 1.71, 21.84], [-8.26, 2.47, 21.83], [-6.8, 2.83, 23.87], [-8.73, 1.12, 23.9], [-6.39, 0.27, 23.96], [-0.02, 2.8, 14.54], [0.07, 2.79, 8.22], [-0.46, 1.34, 13.5], [1.41, 3.11, 13.52], [-1.05, 3.85, 13.51], [0.39, 4.21, 15.57], [-1.45, 2.43, 15.55], [0.98, 1.71, 15.57], [-0.02, -0.08, 18.64], [0.16, -0.02, 12.57], [-0.46, -1.44, 17.61], [1.42, 0.31, 17.64], [-0.98, 1.06, 17.62], [0.47, 1.3, 19.72], [-1.42, -0.34, 19.68], [0.99, -1.12, 19.72], [-2.45, 7.06, 14.59], [-2.43, 7.05, 8.3], [-2.86, 5.71, 13.51], [-0.98, 7.35, 13.59], [-3.42, 8.15, 13.53], [-1.99, 8.41, 15.64], [-3.94, 6.71, 15.56], [-1.49, 5.93, 15.61], [-2.45, 4.22, 18.67], [-2.55, 4.23, 12.6], [-2.85, 2.83, 17.6], [-0.99, 4.55, 17.66], [-3.4, 5.35, 17.63], [-1.93, 5.53, 19.81], [-3.9, 3.92, 19.62], [-1.36, 3.07, 19.61], [-4.75, 8.37, 18.79], [-4.85, 8.44, 12.47], [-5.29, 7.04, 17.71], [-3.36, 8.7, 17.72], [-5.74, 9.48, 17.76], [-4.34, 9.78, 19.8], [-6.23, 8.06, 19.77], [-3.8, 7.27, 19.81], [-4.83, 5.59, 22.86], [-4.91, 5.66, 16.66], [-5.33, 4.26, 21.8], [-3.32, 5.89, 21.91], [-5.78, 6.72, 21.82], [-4.37, 6.99, 23.91], [-6.28, 5.34, 23.9], [-3.94, 4.47, 23.97]]}}, "notes_on_the_results": {"doubts": ["At 61.6 eV one of the 2 sites that count as empty has its own atom only 0.85 bonds away, so there may be one vacancy fewer."]}, "run_times": ["r²SCAN relaxation of the crystal's own cell in VASP (8 atoms): 369 s on 16 vCPUs (Intel Xeon).", "r²SCAN relaxation in VASP (176 atoms): 437 s on 32 vCPUs (Intel Xeon).", "a leg of a r²SCAN trajectory in VASP, 35 runs (176 atoms): 339 to 3,855 s each on 32 vCPUs (AMD EPYC, Intel Xeon).", "r²SCAN relaxation after a trajectory, in VASP, 2 runs (176 atoms): 704 to 979 s each on 32 vCPUs (AMD EPYC, Intel Xeon).", "single points in VASP (r²SCAN, PBEsol, RPBE), 3 runs (176 atoms): 183 to 272 s each on 32 vCPUs (AMD EPYC, Intel Xeon).", "single point in VASP (r²SCAN), 4 runs (176 atoms): 415 to 662 s each on 32 vCPUs (AMD EPYC, Intel Xeon).", "single points in VASP (r²SCAN, HSE06), 3 runs (176 atoms): 1,131 to 1,565 s each on 32 vCPUs (AMD EPYC, Intel Xeon).", "r²SCAN single point in VASP, with Bader's charges by critic2 (176 atoms): 209 s on 32 vCPUs (AMD EPYC)."]}